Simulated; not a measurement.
{"formula": "Ag5(AsO4)F2", "space_group": "Amm2", "property": "electric field gradients and quadrupole couplings", "method": {"name": "r²SCAN", "program": "dft", "known_error": "In our tests on 74 crystals, 83 quadrupole couplings of various elements lay typically 10% from the measured ones, and within 25% four times in five, though small ones can be far off."}, "notes": ["The gradients are for atoms at rest. Vzz is the tensor's principal value of largest size. A coupling is the size of eQVzz/h, for the isotope's tabulated quadrupole moment Q (Stone, IAEA, INDC(NDS)-0833, 2021). A site's number counts its element's sites in the structure's order.", "The remaining notes are on the crystal's structure and ground state.", "r²SCAN puts Cu's and Ag's filled d levels too high, so such a compound's gap is typically 0.8 to 1.5 eV too narrow, and can close."], "values": {"sites": {"Ag1": {"Vzz_1e21_V_per_m2": -10.1, "asymmetry": 0.43}, "Ag2": {"Vzz_1e21_V_per_m2": 7.25, "asymmetry": 0.5}, "As": {"Vzz_1e21_V_per_m2": 2.68, "asymmetry": 0.72, "Vzz_axis": "along a", "isotope": "75As", "quadrupole_coupling_size_MHz": 20.1, "highest_NQR_line_MHz": 10.9}, "O1": {"Vzz_1e21_V_per_m2": 13.2, "asymmetry": 0.14, "isotope": "17O", "quadrupole_coupling_size_MHz": 8.15, "highest_NQR_line_MHz": 2.44}, "O2": {"Vzz_1e21_V_per_m2": 11.7, "asymmetry": 0.16, "isotope": "17O", "quadrupole_coupling_size_MHz": 7.22, "highest_NQR_line_MHz": 2.16}, "F": {"Vzz_1e21_V_per_m2": -3.67, "asymmetry": 0.6}}}, "structure": {"cell": {"a": 6.999, "b": 8.876, "c": 5.589}, "sites": [["Ag", "2a", 0, 0, 0], ["Ag", "8f", 0.2524, 0.1676, 0.3994], ["As", "2b", 0.5, 0, 0.8868], ["O", "4c", 0.3073, 0, 0.0715], ["O", "4e", 0.5, 0.1576, 0.7152], ["F", "4d", 0, 0.1876, 0.6691]], "relaxed_in": "r²SCAN", "starting_structure": "a calculated one from the Alexandria database"}, "ground_state": {"method": "r²SCAN", "program": "dft", "energy_above_hull_meV_per_atom": 24, "magnetic_order": "none"}, "notes_on_the_results": {"notes": ["By Löwdin's projections, As's p orbital along the axis of Vzz holds 0.68 electrons, and the two across it 0.68 each on average. These counts move charge from anions to cations, so they compare only between sites with like neighbours, and to about 0.03 electron. In our tests an imbalance of under 0.2 electron followed the gradient poorly."]}, "run_times": {"this_property": ["r²SCAN single point with electric field gradients (12 atoms, 1,152 k-points): 22 s on 16 vCPUs (AMD EPYC).", "r²SCAN single point with electric field gradients (12 atoms, 480 k-points): 35 s on 4 vCPUs (AMD EPYC).", "r²SCAN single point (12 atoms, 480 k-points): 50 s on 4 vCPUs (AMD EPYC).", "Together these used 12 vCPU-minutes."]}}